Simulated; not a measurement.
{"series": "Monolayers with Ge on the site of an atom", "what_changes": "the host", "about": "These values are gathered from the members' own records, and the series may have further members that aren't given here. A pair of members is compared in the methods that have both. The methods disagree on it if two put it in opposite orders, each by more than any stated margin, and it's otherwise too close to tell if one is within that margin. Signs are counted likewise. A percentage is null where the mean size is within the margin. Agreement between methods doesn't show that they're right.", "quantities": [{"quantity": "the neutral defect's formation energy, with every element from its own phase, in eV", "methods_and_checks": ["Plane-wave DFT, of single defects or pairs in free-standing monolayers, in cells of 72 to 252 sites at Γ, with no spin–orbit coupling. Each charge's lowest shape and spin was searched for, and charged cells are corrected to a lone defect. HSE06, r²SCAN+rVV10 and rev-vdW-DF2 are relaxed on their own lattices. The screened hybrid, whose exact exchange follows the sheet's screening, is a single point on HSE06's structure. X_Y is X on a site of Y, v a vacancy, ad an adatom and i an interstitial. The levels missed their lab check, by about 15% of the gap against 12 that were measured on substrates, and ordered those no better than chance. HSE06's type of doping was right in 24 of 26 cases. No formation energy was checked against a measurement."], "members": [{"member": "Ge_P in phosphorene", "HSE06": 1.02, "r²SCAN+rVV10": 0.91, "rev-vdW-DF2": 0.74}, {"member": "Ge_As in arsenene", "HSE06": 1.02, "r²SCAN+rVV10": 0.99, "rev-vdW-DF2": 0.91}, {"member": "Ge_Sb in antimonene", "HSE06": 0.99, "r²SCAN+rVV10": 0.95, "rev-vdW-DF2": 0.87}], "agreement": {"margin": 0.1, "all methods": {"on_each_member's_sign": {"agree": 3, "disagree": 0}, "on_each_pair's_order": {"agree": 0, "disagree": 0, "too_close_to_tell": 3}}, "r²SCAN+rVV10 against HSE06": {"on_each_member's_sign": {"agree": 3, "disagree": 0}, "on_each_pair's_order": {"agree": 0, "disagree": 0, "too_close_to_tell": 3}, "mean_difference": -0.06, "mean_absolute_difference_as_percent_of_the_mean_size": 5.9, "mean_absolute_difference_in_changes_between_members_as_percent_of_their_mean_size": null}, "rev-vdW-DF2 against HSE06": {"on_each_member's_sign": {"agree": 3, "disagree": 0}, "on_each_pair's_order": {"agree": 0, "disagree": 0, "too_close_to_tell": 3}, "mean_difference": -0.17, "mean_absolute_difference_as_percent_of_the_mean_size": 16.8, "mean_absolute_difference_in_changes_between_members_as_percent_of_their_mean_size": null}}}, {"quantity": "the (+1/0) level, in eV above the middle of each method's own gap", "methods_and_checks": ["Plane-wave DFT, of single defects or pairs in free-standing monolayers, in cells of 72 to 252 sites at Γ, with no spin–orbit coupling. Each charge's lowest shape and spin was searched for, and charged cells are corrected to a lone defect. HSE06, r²SCAN+rVV10 and rev-vdW-DF2 are relaxed on their own lattices. The screened hybrid, whose exact exchange follows the sheet's screening, is a single point on HSE06's structure. X_Y is X on a site of Y, v a vacancy, ad an adatom and i an interstitial. The levels missed their lab check, by about 15% of the gap against 12 that were measured on substrates, and ordered those no better than chance. HSE06's type of doping was right in 24 of 26 cases. No formation energy was checked against a measurement."], "members": [{"member": "Ge_P in phosphorene", "note": "HSE06's gap is 1.60 eV. The defect overlaps its images, so this value depends on the cell's size. In r²SCAN+rVV10 it moves by -0.30 eV from Γ to the zone's boundary.", "HSE06": -1.06, "screened hybrid": -1.04, "r²SCAN+rVV10": -0.77, "rev-vdW-DF2": -0.63}, {"member": "Ge_As in arsenene", "note": "HSE06's gap is 2.27 eV.", "HSE06": -0.97, "screened hybrid": -1.06, "r²SCAN+rVV10": -1.04, "rev-vdW-DF2": -0.93}, {"member": "Ge_Sb in antimonene", "note": "HSE06's gap is 1.80 eV.", "HSE06": -0.97, "screened hybrid": -1.04, "r²SCAN+rVV10": -1.03, "rev-vdW-DF2": -0.91}], "agreement": {"margin": 0.1, "all methods": {"on_each_member's_sign": {"agree": 3, "disagree": 0}, "on_each_pair's_order": {"agree": 0, "disagree": 0, "too_close_to_tell": 3}}, "screened hybrid against HSE06": {"on_each_member's_sign": {"agree": 3, "disagree": 0}, "on_each_pair's_order": {"agree": 0, "disagree": 0, "too_close_to_tell": 3}, "mean_difference": -0.0467, "mean_absolute_difference_as_percent_of_the_mean_size": 6.0, "mean_absolute_difference_in_changes_between_members_as_percent_of_their_mean_size": null}, "r²SCAN+rVV10 against HSE06": {"on_each_member's_sign": {"agree": 3, "disagree": 0}, "on_each_pair's_order": {"agree": 0, "disagree": 0, "too_close_to_tell": 3}, "mean_difference": 0.0533, "mean_absolute_difference_as_percent_of_the_mean_size": 14.0, "mean_absolute_difference_in_changes_between_members_as_percent_of_their_mean_size": null}, "rev-vdW-DF2 against HSE06": {"on_each_member's_sign": {"agree": 3, "disagree": 0}, "on_each_pair's_order": {"agree": 0, "disagree": 0, "too_close_to_tell": 3}, "mean_difference": 0.177, "mean_absolute_difference_as_percent_of_the_mean_size": 17.7, "mean_absolute_difference_in_changes_between_members_as_percent_of_their_mean_size": null}}}, {"quantity": "the (0/-1) level, in eV above the middle of each method's own gap", "methods_and_checks": ["Plane-wave DFT, of single defects or pairs in free-standing monolayers, in cells of 72 to 252 sites at Γ, with no spin–orbit coupling. Each charge's lowest shape and spin was searched for, and charged cells are corrected to a lone defect. HSE06, r²SCAN+rVV10 and rev-vdW-DF2 are relaxed on their own lattices. The screened hybrid, whose exact exchange follows the sheet's screening, is a single point on HSE06's structure. X_Y is X on a site of Y, v a vacancy, ad an adatom and i an interstitial. The levels missed their lab check, by about 15% of the gap against 12 that were measured on substrates, and ordered those no better than chance. HSE06's type of doping was right in 24 of 26 cases. No formation energy was checked against a measurement."], "members": [{"member": "Ge_P in phosphorene", "note": "HSE06's gap is 1.60 eV.", "HSE06": 0.0, "screened hybrid": 0.01, "r²SCAN+rVV10": 0.07, "rev-vdW-DF2": 0.13}, {"member": "Ge_As in arsenene", "note": "HSE06's gap is 2.27 eV.", "HSE06": 0.27, "screened hybrid": 0.27, "r²SCAN+rVV10": 0.23, "rev-vdW-DF2": 0.13}, {"member": "Ge_Sb in antimonene", "note": "HSE06's gap is 1.80 eV.", "HSE06": 0.15, "screened hybrid": 0.16, "r²SCAN+rVV10": 0.11, "rev-vdW-DF2": 0.03}], "agreement": {"margin": 0.1, "all methods": {"on_each_member's_sign": {"agree": 1, "disagree": 0, "too_close_to_tell": 2}, "on_each_pair's_order": {"agree": 0, "disagree": 0, "too_close_to_tell": 3}}, "screened hybrid against HSE06": {"on_each_member's_sign": {"agree": 2, "disagree": 0, "too_close_to_tell": 1}, "on_each_pair's_order": {"agree": 3, "disagree": 0}, "mean_difference": 0.00667, "mean_absolute_difference_as_percent_of_the_mean_size": 4.8, "mean_absolute_difference_in_changes_between_members_as_percent_of_their_mean_size": 3.7}, "r²SCAN+rVV10 against HSE06": {"on_each_member's_sign": {"agree": 2, "disagree": 0, "too_close_to_tell": 1}, "on_each_pair's_order": {"agree": 2, "disagree": 0, "too_close_to_tell": 1}, "mean_difference": -0.00333, "mean_absolute_difference_as_percent_of_the_mean_size": 35.7, "mean_absolute_difference_in_changes_between_members_as_percent_of_their_mean_size": 40.7}, "rev-vdW-DF2 against HSE06": {"on_each_member's_sign": {"agree": 1, "disagree": 0, "too_close_to_tell": 2}, "on_each_pair's_order": {"agree": 0, "disagree": 0, "too_close_to_tell": 3}, "mean_difference": -0.0433, "mean_absolute_difference_as_percent_of_the_mean_size": 92.9, "mean_absolute_difference_in_changes_between_members_as_percent_of_their_mean_size": 100.0}}}]}